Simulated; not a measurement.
{"formula": "C", "space_group": "R-3m", "property": "relaxed structure and formation energy", "method": {"name": "r²SCAN+rVV10", "program": "dft", "known_error": "On layered crystals in our tests, it missed measured formation enthalpies by 0.08 eV per atom and volumes by 1.9% on average. Its competing phases and elements may have used any of our builds. Put on one zero, their energies agreed within 0.13 meV per atom in nine of ten, but about one magnetic run in fifty ended in another state."}, "notes": ["A learned potential took the relaxation's first steps, and DFT finished it. No distortion of lower symmetry was looked for, except any that an order of spins or orbitals brings, so the crystal may be unstable against one.", "The hull is built from a list of measured and predicted phases of these elements, in the same method. Most of those were relaxed by a learned potential and then loosely by DFT, which in a few left the potential's cell as it was."], "caution": "Some of these results are doubtful; see the notes after them.", "structure": {"cell": {"a": 2.455, "c": 10.048}, "sites": [["C", "6c", 0, 0, 0.1667]], "relaxed_in": "r²SCAN+rVV10", "before_relaxation": {"source": "a calculated one from the Alexandria database", "space_group": "C2/m", "cell": {"a": 4.275, "b": 2.468, "c": 4.306, "beta": 97.2}, "sites": [["C", "4i", 0.1667, 0, 0]]}}, "values": {"formation_energy_eV_per_atom": 0.0, "energy_above_hull_meV_per_atom": 0, "cohesive_energy_eV_per_atom": 7.71, "band_gap_eV": 0.0, "states_at_fermi_level_per_eV_per_atom": 0.002, "unenhanced_sommerfeld_coefficient_mJ_per_K2_per_mol_of_atoms": 0.005, "density_g_per_cm3": 2.28, "volume_Å3_per_atom": 8.74, "magnetic_order": "none", "dimensions_of_bonding": 2, "is_polar": false, "nearest_neighbours_Å": {"C–C": 1.42}, "neighbours": {"C": "3 C at 1.42 Å"}}, "measured": ["Measured at an unlisted temperature: a = 2.456 Å and c = 10.041 Å (Lipson and Stokes, Proceedings of the Royal Society of London A Mathematical and Physical Sciences, 1942; COD 1200018). Cells that old were often given in kX units, and so may be 0.2% too short. The relaxed volume is the same. In the measured cell, the relaxed fractional coordinates put every atom within 0.03 Å of its measured place.", "Measured on C (graphite, P63/mmc): Sommerfeld coefficient 0.0138 mJ/(K²·mol of atoms).", "Measured on C (graphite, P63/mmc): Sommerfeld coefficient 0.014 mJ/(K²·mol of atoms).", "Measured on C (diamond, Fd-3m): band gap 5.48 eV (0 K).", "Measured on C (phase not stated): band gap 5.4 eV.", "Measured on C (diamond, Fd-3m): band gap 5.4 eV (300 K).", "Measured on C (diamond, Fd-3m): cohesive energy 712.3 kJ/mol.", "Measured on C (diamond, Fd-3m): cohesive energy 713 kJ/mol (heat of sublimation).", "Measured on C (diamond, Fd-3m): cohesive energy 710 kJ/mol (approximate value).", "Measured on C (graphite, P63/mmc): density 2.3 g/cm³ (HOPG).", "Measured on C (phase not stated): density 3.5 g/cm³ (293 K, higher of two allotrope values).", "Measured on C (phase not stated): density 3.52 g/cm³ (denser of two forms listed).", "Measured on C (diamond, Fd-3m): formation enthalpy 1.9 kJ/mol (298 K, calorimetry).", "Measured on C (diamond, Fd-3m): formation enthalpy 1.895 kJ/mol (298 K, relative to graphite).", "Measured on C (diamond, Fd-3m): formation enthalpy 1.89 kJ/mol (298.15 K).", "Measured: volume 8.74 Å³/atom (diffraction)."], "notes_on_the_results": {"notes": ["The states at the Fermi level are averaged over about 0.1 eV. The mesh of k-points doesn't resolve so few, so they and the Sommerfeld coefficient are only rough.", "The crystal's relaxation moved far from the starting structure.", "The crystal's relaxation began in space group C2/m with 2 atoms in the primitive cell, and ended within 0.03 Å of the higher symmetry of space group R-3m.", "The strongest bonds, judged by their lengths, form layers, and the shortest contact between those is C–C at 3.35 Å.", "The formation energy is relative to graphite.", "Another structure of this formula, a measured one (COD 9011577) in space group P6_3/mmc, is level with the crystal, and has nearly the same volume.", "No moments survive from a start with parallel spins.", "Any gap is under 0.05 eV, as the valence and conduction bands touch or nearly do. They are at most 0.04 eV apart.", "Its bands, in r²SCAN+rVV10, touch or overlap only slightly, and that functional can close a real gap."]}, "run_times": {"relaxation_and_ground_state": ["The learned potential PET-MAD, first guess at the structure, which DFT may not use (2 atoms): 18 s on 4 vCPUs (AMD EPYC).", "r²SCAN+rVV10 single point (2 atoms, 405 k-points, spin-polarised): 6 s on 4 vCPUs (AMD EPYC).", "r²SCAN+rVV10 relaxation (2 atoms, 4,400 k-points, 11 steps): 11 s on 16 vCPUs (AMD EPYC).", "r²SCAN+rVV10 relaxation, 2 runs (2 atoms): 7 s (1,323 k-points, 6 steps) and 8 s (2,560 k-points, 7 steps) on 4 vCPUs (AMD EPYC).", "r²SCAN+rVV10 single point with band energies, 5 runs (2 atoms, 1,323 k-points): from 3 s (bands at 14 k-points) to 10 s (bands at 3,808 k-points) on 4 vCPUs, summing to 28 s.", "Together these used 7.4 vCPU-minutes."]}}